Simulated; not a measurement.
{"formula": "TiCr2", "space_group": "P6_3/mmc", "property": "relaxed structure and ground state", "method": {"name": "LDA", "program": "dft", "in_general": "The crystal is relaxed with density functional theory in a plane-wave PAW code, using LDA, the local density approximation, with spin. DFT starts from a learned potential's guess (PET-MAD or PET-OMat) where that lies near the starting structure, and from the starting structure too where the guess goes far. A few collinear magnetic orders are tried wherever a moment survives, and the relaxation keeps the starting symmetry unless such an order lowers it. All this is at 0 K, for perfectly ordered crystals, without zero-point energy, spin–orbit coupling, a Hubbard U or long-range dispersion forces.", "caveats": ["Its PAW files were made for PBE, and in tests two programs' LDA formation energies typically differed by 0.01 eV per atom, and by 0.02 in oxides."]}, "values": {"volume_Å3_per_atom": 12.61, "density_g_per_cm3": 6.67, "formation_energy_eV_per_atom": -0.09, "band_gap_eV": 0.0, "magnetic_order": "none"}, "structure": {"cell": {"a": 4.782, "c": 7.641}, "sites": [["Ti", "4f", "1/3", "2/3", 0.0604], ["Cr", "2a", 0, 0, 0], ["Cr", "6h", 0.8301, 0.6602, 0.25]], "relaxed_in": "LDA", "starting_structure": "a measured one from the Crystallography Open Database", "before_relaxation": {"space_group": "P6_3/mmc", "cell": {"a": 4.932, "c": 8.005}, "sites": [["Ti", "4f", "1/3", "2/3", 0.0625], ["Cr", "2a", 0, 0, 0], ["Cr", "6h", 0.833, 0.666, 0.25]]}}, "measured": ["Measured at an unlisted temperature: a = 4.932 Å and c = 8.005 Å (Dopovidi Akademii Nauk Ukrains'koi RSR, Seriya A: Fiziko-Tekhnichni ta Matematichni Nauki, page 837, 1970; COD 1525361). The relaxed volume is 10.3% smaller. In the measured cell, the relaxed fractional coordinates put every atom within 0.03 Å of its measured place."], "notes_on_the_results": {"notes": ["Relaxed TiCr₂: space group P6_3/mmc, 12 atoms in the primitive cell, 12.61 Å³ per atom, 6.67 g/cm³", "Neighbours: Ti has 12 Cr (3 at 2.73 and 9 at 2.80 Å) and 4 Ti (1 at 2.90 and 3 at 2.91 Å). Cr1 has 6 Cr at 2.37 Å and 6 Ti at 2.80 Å [icosahedron]. Cr2 has 6 Cr (2 at 2.34, 2 at 2.37 and 2 at 2.44 Å) and 6 Ti (2 at 2.73 and 4 at 2.80 Å) [icosahedron].", "Formation energy: −0.090 eV per atom, from ω-Ti (space group P6/mmm; LDA puts this form 24 meV per atom lower than hcp Ti) and bcc Cr (space group Im-3m).", "Magnetism: no moments. No lower state came from starting with parallel or opposed spins.", "Band gap (LDA): none, so it is a metal. The density of states at the Fermi level, averaged over about 0.1 eV, is 0.56 per eV per atom."]}, "run_times": {"this_calculation": ["LDA single point, 13 runs (12 atoms): from 5 s (75 k-points, spin-polarised) to 24 s (245 k-points, spin-polarised, light settings) on 4 vCPUs (AMD EPYC), summing to 2.6 min.", "LDA single point, 6 runs (spin-polarised, light settings): from 12 s to 37 s (both of those: 24 atoms, 160 k-points) on 16 vCPUs, summing to 1.8 min.", "LDA relaxation (12 atoms, 320 k-points, 8 steps): 17 s on 4 vCPUs (AMD EPYC).", "LDA relaxation (12 atoms, 847 k-points, 5 steps): 11 s on 16 vCPUs (Intel Xeon).", "LDA single point with band energies (12 atoms, 320 k-points, bands at 138 k-points): 19 s on 4 vCPUs (AMD EPYC).", "Together these used 45 vCPU-minutes."]}}